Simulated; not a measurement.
{"formula": "InSe2O5F", "space_group": "C222_1", "property": "spin–orbit splittings at the band edges", "method": {"name": "r²SCAN with spin–orbit coupling", "program": "dft", "known_error": "In our tests on 11 semiconductors with no atom heavier than tellurium, r²SCAN's split-off energies were typically 5% under the measured ones (in Carrier and Wei, arXiv:cond-mat/0403409), while its gaps are usually too narrow, and its spin splittings have had only one test against measurement (Sakano et al., arXiv:1205.3005)."}, "notes": ["The bands, and so the gap, were made self-consistent with spin–orbit coupling, with no atom moved.", "Coordinates of k are in the reciprocal axes of the conventional cell.", "The remaining notes are on the crystal's structure and ground state.", "The gap in r²SCAN is typically 20 to 30% too narrow, by our tests."], "values": {"r²SCAN_gap_without_the_coupling_eV": 3.82, "r²SCAN_gap_with_the_coupling_eV": 3.81, "valence_top_at": "near k = (0.51, 0.46, 0)", "conduction_bottom_at": "zone-boundary point k = (0, 1, 0)", "valence_spin_splitting_meV": 0, "valence_spin_splitting_coefficient_α_eV_Å": "under 0.05", "conduction_spin_splitting_meV": 0, "conduction_spin_splitting_coefficient_α_eV_Å": 0.08}, "structure": {"cell": {"a": 7.195, "b": 11.525, "c": 12.822}, "sites": [["In", "8c", 0.1434, 0.1046, 0.3779], ["Se", "8c", 0.0697, 0.2541, 0.6042], ["Se", "8c", 0.2047, 0.4665, 0.3496], ["O", "8c", 0.0169, 0.228, 0.4786], ["O", "8c", 0.0684, 0.0248, 0.8781], ["O", "8c", 0.1285, 0.4044, 0.5795], ["O", "8c", 0.1412, 0.2719, 0.8428], ["O", "8c", 0.1942, 0.4973, 0.2227], ["F", "4a", 0.7481, 0, 0], ["F", "4b", 0, 0.1816, 0.25]], "relaxed_in": "r²SCAN", "starting_structure": "a guess, made by putting other elements into another crystal's structure, and relaxing or resizing it with learned potentials"}, "ground_state": {"method": "r²SCAN", "program": "dft", "energy_above_hull_meV_per_atom": 0, "magnetic_order": "none"}, "notes_on_the_results": {"notes": ["Without the coupling, neither edge is a threefold level that lies clear of the other bands, so no split-off energy is given.", "Spins at the valence edge: the band's two branches lie within 1 meV of each other. Near the zone-boundary point k = (0.5, 0.5, 0) they have no splitting that is linear in k, or one with a coefficient under 0.05 eV Å. The fit gives about 0.007, which is too small to be resolved here.", "Spins at the conduction edge: the band's two branches lie within 1 meV of each other. Near the zone-boundary point k = (0, 1, 0) they part by 2αk, with a linear coefficient α of 0.08 eV Å along [1 0 0] and next to nothing across it. The spins keep mostly to one axis, along [1 0 0]. Their component along it makes up 95% of their squared length, with each direction of k weighted by its splitting squared. Rashba's pattern makes up 0% of the spins' squared length, with the same weights."]}, "run_times": {"this_property": ["r²SCAN+SOC single point with band energies (36 atoms, 16 k-points, with a search for the band edges over many further k-points): 2.7 min on 16 vCPUs (AMD EPYC)."]}}